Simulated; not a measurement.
{"formula": "NbRhAl", "space_group": "P6_3/mmc", "property": "optical response and colour of a metal", "method": {"name": "r²SCAN", "program": "dft", "known_error": "In our tests on 21 metals, its reflectance near 633 nm missed the measured one by 4 percentage points in the median, but by 19 to 28 in copper, TiN and AuAl₂, and in an earlier test by 38 in VN."}, "notes": ["The spectrum is that of independent particles, without local fields or spin–orbit coupling. The free electrons' damping isn't calculated, but taken as 0.1 eV. The transitions between bands are smeared by 0.1 eV, and their lifetimes, which would smooth peaks and dips, are left out.", "A reflectance is a flat surface's at normal incidence, and the colour is that of its mirror reflection in daylight. They and ε are means over polarisations. The film is free-standing and has that mean ε, and the sunlight is AM1.5G. The sphere is far smaller than the wavelength, and a value for a range is a mean over photon energy.", "The lowest plasmon is taken as the first energy at which ε₁ rises through zero with an ε₂ under 2, or under 5 if that zero is sharp. The strongest peak of energy loss can lie far higher. Over 8 eV ε₁ often grazes zero, so the plasmon can be many eV wide, and another zero could have counted. Its energy hasn't been tested against measurement."], "values": {"unscreened_plasma_energy_of_free_electrons_eV": 5.0, "least_unscreened_plasma_energy_over_polarisations_eV": 4.02, "polarisation_of_plasmon_and_onset": "along c", "lowest_plasmon_eV": 19.3, "interband_onset_eV": null, "reflectance_percent": {"450 nm": 65, "550 nm": 63, "633 nm": 64, "650 nm": 64}, "permittivity_at_633_nm": {"ε1": -8.7, "ε2": 33}, "interband_ε2": {"0.5 eV": 31, "0.75 eV": 30, "1 eV": 44, "1.25 eV": 52, "1.5 eV": 46, "2 eV": 31, "3 eV": 14, "5 eV": 11}, "plasmonic_quality_−ε1/ε2_at_633_nm": 0.27, "colour_CIELAB": {"L*": 84, "a*": 1, "b*": -1, "C*": 1}, "sunlight_absorbed_by_an_opaque_piece_percent": 36, "daylight_through_a_10_nm_film_percent": 16, "width_of_hyperbolic_range_eV": 0.0, "absorption_of_a_small_sphere_in_water_um2_per_um3": {"400 to 700 nm": 10, "700 to 1350 nm": 3.5}, "mean_interband_ε2_from_800_to_2500_nm": 42}, "structure": {"cell": {"a": 4.492, "c": 5.218}, "sites": [["Nb", "2a", 0, 0, 0], ["Rh", "2c", "1/3", "2/3", 0.25], ["Al", "2d", "1/3", "2/3", 0.75]], "relaxed_in": "r²SCAN", "starting_structure": "a calculated one from the Alexandria database"}, "ground_state": {"method": "r²SCAN", "program": "dft", "energy_above_hull_meV_per_atom": 91, "magnetic_order": "none"}, "notes_on_the_results": {"notes": ["The free electrons' plasma energy is 5.00 eV (4.0 across c and 6.5 along c). The plasmon is given for light polarised along c, where the crystal conducts best. That polarisation's ε₁ first rises through zero at 0.88 eV, but with an ε₂ of 36 that is too damped to count as a plasmon. The lowest zero that is sharp, or has little loss, is the plasmon at 19.30 eV.", "Up to 8 eV, the mean ε₂ of the transitions between bands has local peaks of 53 at 1.3 eV and 13 at 5.2 eV. For light polarised along c, the ε₂ of the transitions between bands is already over 1 at 0.3 eV, the lowest energy that is looked at, so no onset is given. A clear window, in which it stays under 1 just above the plasmon, is looked for only where the plasmon lies under 5 eV.", "At 633 nm, by axis, ε is 2.8 + 26i across c and −32 + 45i along c. Depending on the polarisation, it reflects 56% across c and 78% along c, a contrast of 22 points.", "Between 0.5 and 5 eV, a small sphere of it in water absorbs with its most prominent peak at 4.68 eV, where its cross-section for each volume is 52 μm² per μm³ and ε is −1.4 + 8.5i for the polarisation that absorbs most. The sphere's plasmon needs ε₁ near −3.5 and a small ε₂.", "From 1.51 eV to 2.46 eV, ε₁ is negative for one polarisation and positive for another, and that is the widest of several such stretches. But to count as hyperbolic it has to be larger in size than ε₂ in both, and no such range is 0.05 eV wide. Within that stretch it comes nearest at 1.76 eV, where ε is 6.6 + 25i across c and −32 + 58i along c."]}, "run_times": {"this_property": ["r²SCAN single point with independent-particle optics (6 atoms, 900 k-points, 83 bands, k·p interpolation between the k-points): 1.9 min on 4 vCPUs (Intel Xeon)."]}}